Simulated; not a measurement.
{"formula": "RhPt2Al3", "space_group": "P4/mmm", "property": "orbital make-up of the electronic states", "method": {"name": "r²SCAN, with Löwdin's projections of the states", "program": "our DFT code", "known_error": "In our tests on 61 crystals, our DFT code and VASP agreed within 0.05 eV on a centre and 1 point on a share nine times in ten, but another choice of orbitals often changes a share by 10 to 60% of itself, and typically moves a centre by 0.1 eV, or by 0.3 for an early metal's d and 0.7 for a metal's p."}, "notes": ["Our DFT code projects the states on free atoms' orbitals, made orthogonal by Löwdin's method, and our own script averages over energy, so counts and shares are approximate.", "A shell's centre is the mean energy of the middle 80% of its filled states, over all its element's atoms, and its marks are the means around their 10% and 90% points. Its count includes its share of the bonds, so a formally empty shell has one too.", "Energies are from the Fermi level, and states are counted down to −12 eV, or −17 for Al 3p. A shell may have gaps between its marks, so its centre is a mean and needn't be a level. Weight in a distant band can pull a mark far out, and the centre too.", "Densities of states are of both spins, and are converged to about 5%, except beside narrow peaks and in dips. Those at the Fermi level are averaged over about 0.1 eV, so beside a steep edge they take in its tail.", "The rest of the states lies in shells that aren't named, such as most elements' outer s, or in no orbital, as between the atoms. Most metals' empty p shells aren't projected on, so their neighbours' counts and shares take in part of that weight.", "These states are calculated without spin–orbit coupling, which would split Pt 5d."], "values": {"filled_shells": {"Rh 4d": {"electrons_per_atom": 8.5, "centre_eV": -3.52, "lower_mark_eV": -5.9, "upper_mark_eV": -1.8}, "Pt 5d": {"electrons_per_atom": 9.1, "centre_eV": -4.55, "lower_mark_eV": -6.9, "upper_mark_eV": -2.3}, "Al 3p": {"electrons_per_atom": 2.2, "centre_eV": -5.2, "lower_mark_eV": -9.0, "upper_mark_eV": -1.3}}, "states_at_the_fermi_level_per_eV_per_atom": 0.34, "mean_states_per_eV_per_atom_in_ranges_from_the_fermi_level": {"−1.5 to 0 eV": 0.29, "−0.3 to 0 eV": 0.33, "0 to 0.3 eV": 0.44, "0 to 1.5 eV": 0.32}, "shares_at_the_fermi_level_percent": {"Pt 5d": 33, "Al 3p": 31, "Rh 4d": 19, "the rest": 17}, "states_at_the_fermi_level_per_eV_per_atom_of_its_element": {"Rh 4d": 0.38, "Pt 5d": 0.33, "Al 3p": 0.21}}, "structure": {"cell": {"a": 2.94, "c": 9.731}, "sites": [["Rh", "1a", 0, 0, 0], ["Pt", "2g", 0, 0, 0.3276], ["Al", "1d", 0.5, 0.5, 0.5], ["Al", "2h", 0.5, 0.5, 0.1577]], "relaxed_in": "r²SCAN", "starting_structure": "a calculated one from the Alexandria database"}, "ground_state": {"method": "r²SCAN", "program": "our DFT code", "energy_above_hull_meV_per_atom": 96, "magnetic_order": "none"}, "notes_on_the_results": {"notes": ["Within 1.5 eV of the Fermi level the density of states, per eV and atom and averaged over about 0.1 eV, is highest (0.47) at +0.20 eV. It stays above half of that from −0.62 to +1.23 eV. Within 1.5 eV of the Fermi level it is lowest (0.21) at the upper end of that range."]}, "run_times": {"this_property": ["Our DFT code, r²SCAN single point with density of states (6 atoms, 576 k-points, 3,388-point k-mesh for the density of states): 28 s on 4 vCPUs (AMD EPYC)."]}}